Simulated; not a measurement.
{"formula": "NaPrTe2", "space_group": "Fd-3m", "property": "point defect", "of": {"defect": "interstitial Pr"}, "method": {"name": "HSE06 supercell at one k-point, with the atoms held where r²SCAN+rVV10 left them after a search in PBEsol, and corrected for its size, with the 4f electrons of Pr held in the core, as many as Pr³⁺ has", "program": "VASP 6.6.1, with our DFT code for the band gap and the permittivities, and pydefect 0.10.1 for the correction", "known_error": "This sort of defect wasn't checked systematically, but donors' levels deeper than 0.1 eV were 0.3 eV from measured ones on average, and anion vacancies' 0.5 eV; any level at which the 4f shell of Pr gains or loses an electron is missing, and so is any charge that needs one."}, "notes": ["Charges from +3 to −1 were calculated, in a supercell of 64 atoms whose images lie 12.9 Å apart. There, at one mean-value k-point, away from Γ, VASP relaxed 18 defect structures with PBEsol, and then, with r²SCAN+rVV10, the best at each charge that the defect held. A relaxation stops, often at its first step in the second functional, once it is predicted to gain under 4 meV more in the first or 8 meV in the second, and that gain is counted. One that runs out of steps may have up to 50 meV left. The size correction (after Kumagai and Oba) uses a static permittivity of 15.7.", "The remaining notes are on the crystal's structure and ground state.", "Pr is calculated as trivalent, with its 4f electrons held in the core, so their moment and levels are left out. Its PAW file is pslibrary's, regenerated with an added f projector that was set by agreement with VASP.", "The gap in r²SCAN+rVV10 is typically 20 to 30% too narrow, by our tests.", "With spin–orbit coupling a gap in r²SCAN+rVV10 is usually too narrow, so it needn't be nearer the real one than the gap without.", "The ground state's values with spin–orbit coupling are our DFT code's without it, plus the changes that VASP finds in r²SCAN, since our DFT code can't add it with our PAW files that hold 4f electrons in the core."], "caution": "Some of these results are doubtful; see the notes after them.", "values": {"host_band_gap_eV": 1.62, "stable_charges": [2, 1, 0], "further_charges_may_be_stable": true, "transition_levels": [{"charges": "+2/+1", "above_valence_band_eV": null, "below_conduction_band_eV": null}, {"charges": "+1/0", "above_valence_band_eV": null, "below_conduction_band_eV": null}]}, "structure": {"origin_choice": 2, "cell": {"a": 12.869}, "sites": [["Na", "16c", 0, 0, 0], ["Pr", "16d", 0.5, 0.5, 0.5], ["Te", "32e", 0.2516, 0.2516, 0.2516]], "relaxed_in": "r²SCAN+rVV10", "starting_structure": "a measured one from the Crystallography Open Database"}, "ground_state": {"method": "r²SCAN+rVV10", "program": "our DFT code", "energy_above_hull_meV_per_atom": 0, "magnetic_order_without_4f_moments": "none"}, "notes_on_the_results": {"notes": ["VASP then ran HSE06 on three of the defect's structures and on the perfect cell, with the atoms held. Those are the states that were stable in r²SCAN or might become so, and the hybrid hasn't tested any other charge. The valence-band top is the perfect cell's highest level, moved by r²SCAN's step from its k-point to the true top, and the gap of 1.6 eV is HSE06's by our DFT code. These values leave out spin–orbit coupling, which narrows the ground state's gap by 0.29 eV. The 4f electrons of Pr are held in the core, so any band edge, level or trapping that they would bring is left out.", "A carrier is widely spread in the hybrid. In so small a cell its exchange with itself and the size correction then make its level too deep, so that isn't settled.", "As the Fermi level rises through the gap, the defect's charge goes from +2 to +1, then 0. (+2/+1) isn't settled, and came out 1.45 eV above the valence-band top and 0.17 eV below the conduction-band bottom. (+1/0) isn't settled: at a charge of 0, a further electron may well be held like the one before it, but this method can't show by how much. It isn't known whether the defect can turn negative.", "Counting from the valence-band top, the study from r²SCAN+rVV10's energies, in the same gap, has (+2/+1) at 1.52 eV; (+1/0) not settled.", "At a charge of +2, with one unpaired electron and 60% of the atoms' spin on five Pr, it has 6 Te at 3.18 to 3.21 Å, and one Na atom has moved 4.3 Å away from it. At a charge of +1, with two unpaired electrons and 48% of the atoms' spin on five Pr, it has 6 Te at 3.19 to 3.23 Å, and one Na atom has moved 4.3 Å away from it.", "At a charge of +2 and +1 a carrier has a wide orbital, which in so small a cell gains up to 0.06 eV too much by exchange with itself, so it may be bound that much less.", "These further numbers aren't settled. By HSE06's own states, at +2, +1 and 0, (+1/0) lies 0.06 eV inside the conduction band. The energy of so spread an electron depends on the cell. At its one k-point, the perfect crystal's lowest empty level lies 0.31 eV above the conduction-band bottom, and the electron gains up to 0.06 eV by exchange with itself.", "Each charge's spin was chosen at a k-point that splits degenerate levels, and in PBEsol unless another came close there, so a higher one may be the true one. Only its likeliest places were calculated, so a lower one may have been missed. At a charge of +2 and +1 it has pushed one Na so far that it may have taken that atom's site, and left that atom as the interstitial. The two may then cost less apart. Only the nearest neighbours are listed, so longer bonds may be left out.", "The remaining notes are on the crystal's structure and ground state.", "The ground state's band edges weren't searched for again with spin–orbit coupling, so its gap with that may be too wide."]}, "run_times": {"this_property": ["Our DFT code, r²SCAN single point, 2 runs (16 atoms): 5 s (16 k-points) and 10 s (4×4×4 k-mesh) on 4 vCPUs.", "Our DFT code, r²SCAN single point with band energies, 3 runs (16 atoms): from 9 s (16 k-points, bands at 2 k-points) to 35 s (16 k-points, bands at 22 k-points) on 4 vCPUs (Intel Xeon), summing to 59 s.", "Our DFT code, HSE06 single point (16 atoms, 3×3×3 k-mesh): 66 s on 16 vCPUs (Intel Xeon).", "Our DFT code, r²SCAN DFPT Γ-point phonons, permittivity and Born charges with their ground state (16 atoms, 4×4×4 k-mesh, 6×6×6 k-mesh for the field's response in a reduced basis): 2.1 min on one H100 GPU.", "pydefect, finite-size charge corrections, 21 runs: 2 s each on 4 vCPUs, summing to 42 s.", "Its runs, timed or not, include those on the perfect crystal, and the semilocal search for the defect's structures."]}}